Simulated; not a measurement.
{"formula": "Ca2Pd6GeB", "space_group": "R-3m", "property": "plasma frequency and Fermi velocity", "method": {"name": "r²SCAN", "program": "The DFT code and BoltzTraP2 26.3.1", "known_error": "In our tests on 28 metals, its plasma frequencies missed the measured ones by 13% in the median and were mostly too high, most of all in the magnets Fe and FeSn, at 1.7 and 2.6 times the measured."}, "notes": ["BoltzTraP2 interpolated the bands from 165 irreducible k-points. The sums over the Fermi surface are at 300 K, without spin–orbit coupling. The plasma frequency is Drude's, unscreened. All electrons are taken to have one mean free path λ, which isn't calculated. Correlations that make electrons heavier are left out."], "structure": {"cell": {"a": 5.746, "c": 18.469}, "sites": [["Ca", "6c", 0, 0, 0.2804], ["Pd", "18h", 0.1598, 0.8402, 0.1047], ["Ge", "3a", 0, 0, 0], ["B", "3b", 0, 0, 0.5]], "relaxed_in": "r²SCAN", "starting_structure": "a calculated one from the Alexandria database"}, "values": {"plasma_frequency_eV": 3.7, "rms_fermi_velocity_1e5_m_per_s": 4.95, "resistivity_times_mean_free_path_1e-16_ohm_m2": 19.6, "lowest_plasma_frequency_eV": 3.19, "highest_plasma_frequency_eV": 4.55, "resistivity_times_mean_free_path_along_best_axis_1e-16_ohm_m2": 13.8, "resistivity_times_mean_free_path_along_worst_axis_1e-16_ohm_m2": 24.9}, "ground_state": {"method": "r²SCAN", "program": "dft", "energy_above_hull_meV_per_atom": 52, "magnetic_order": "none"}, "notes_on_the_results": {"notes": ["The plasma frequency is 3.19 eV in the ab plane and 4.55 along c, with a root mean square of 3.70. On their own k-mesh, these sums have 0.38 states per eV and atom at the Fermi level.", "The resistivity times λ is 24.9 × 10⁻¹⁶ Ω m² in the ab plane and 13.8 along c, with a harmonic mean of 19.6."]}, "run_times": {"this_property": ["r²SCAN single point with band energies (10 atoms, 245 k-points, bands at 55 k-points): 21 s on 4 vCPUs (AMD EPYC).", "r²SCAN single point with band energies, 2 runs (10 atoms, 245 k-points): 12 s (bands at 165 k-points) and 25 s (bands at 320 k-points) on 16 vCPUs (AMD EPYC).", "BoltzTraP2, band interpolation and Boltzmann transport, 2 runs (10 atoms, 5 bands): 3 s (55 irreducible k-points) and 4 s (165 irreducible k-points) on 4 vCPUs (AMD EPYC).", "Together these used 12 vCPU-minutes."]}}